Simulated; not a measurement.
{"formula": "Rh2FeSb", "space_group": "I4/mmm", "property": "orbital make-up of the electronic states", "method": {"name": "r²SCAN, with Löwdin's projections of the states", "program": "our DFT code", "known_error": "In our tests on 61 crystals, our DFT code and VASP agreed within 0.05 eV on a centre and 1 point on a share nine times in ten, but another choice of orbitals often changes a share by 10 to 60% of itself, and typically moves a centre by 0.1 eV, or by 0.3 for an early metal's d and 0.7 for a metal's p."}, "notes": ["Our DFT code projects the states on free atoms' orbitals, made orthogonal by Löwdin's method, and our own script averages over energy, so counts and shares are approximate.", "A shell's centre is the mean energy of the middle 80% of its filled states, over all its element's atoms, and its marks are the means around their 10% and 90% points. Its count includes its share of the bonds, so a formally empty shell has one too.", "Energies are from the Fermi level, and states are counted down to −12 eV, or −17 for Sb 5s and Sb 5p. A shell may have gaps between its marks, so its centre is a mean and needn't be a level. Weight in a distant band can pull a mark far out, and the centre too.", "Densities of states are of both spins, and are converged to about 5%, except beside narrow peaks and in dips. Those at the Fermi level are averaged over about 0.1 eV, so beside a steep edge they take in its tail.", "The rest of the states lies in shells that aren't named, such as most elements' outer s, or in no orbital, as between the atoms. Most metals' empty p shells aren't projected on, so their neighbours' counts and shares take in part of that weight.", "These states are calculated without spin–orbit coupling, which would split Sb 5p.", "The remaining notes are on the crystal's structure and ground state.", "r²SCAN puts the magnetic metals Cr, Fe and Co too low in energy beside many of their compounds, so one that has been made can seem unstable, most of all where that element is among its competing phases.", "r²SCAN can give a metal moments that are too large, or that the real one lacks, and can choose the wrong order."], "structure": {"cell": {"a": 4.029, "c": 7.327}, "sites": [["Rh", "4d", 0, 0.5, 0.25], ["Fe", "2a", 0, 0, 0], ["Sb", "2b", 0, 0, 0.5]], "relaxed_in": "r²SCAN", "starting_structure": "a calculated one from the Materials Cloud three-dimensional crystals database, as copied in the data set Massive Atomic Diversity"}, "values": {"filled_shells": {"Rh 4d": {"electrons_per_atom": 8.5, "centre_eV": -2.95, "lower_mark_eV": -5.5, "upper_mark_eV": -1.2}, "Fe 3d": {"electrons_per_atom": 6.6, "centre_eV": -3.47, "lower_mark_eV": -5.3, "upper_mark_eV": -0.8}, "Sb 5s": {"electrons_per_atom": 1.5, "centre_eV": -11.23, "lower_mark_eV": -12.1, "upper_mark_eV": -5.9}, "Sb 5p": {"electrons_per_atom": 3.4, "centre_eV": -5.26, "lower_mark_eV": -7.1, "upper_mark_eV": -1.7}}, "states_at_the_fermi_level_per_eV_per_atom": 0.49, "mean_states_per_eV_per_atom_in_ranges_from_the_fermi_level": {"−1.5 to 0 eV": 0.7, "−0.3 to 0 eV": 0.71, "0 to 0.3 eV": 0.41, "0 to 1.5 eV": 0.86}, "shares_at_the_fermi_level_percent": {"Fe 3d": 44, "Rh 4d": 39, "Sb 5p": 9, "Sb 5s": 1, "the rest": 7}, "states_at_the_fermi_level_per_eV_per_atom_of_its_element": {"Rh 4d": 0.38, "Fe 3d": 0.87, "Sb 5s": 0.028, "Sb 5p": 0.18}}, "ground_state": {"method": "r²SCAN", "program": "our DFT code", "energy_above_hull_meV_per_atom": 115, "magnetic_order": "ferromagnetic"}, "notes_on_the_results": {"notes": ["Within 1.5 eV of the Fermi level the density of states, per eV and atom and averaged over about 0.1 eV, is highest (1.67) at +0.75 eV. It stays above half of that from +0.53 to +1.03 eV. Within 1.5 eV of the Fermi level it is lowest (0.40) at +0.35 eV."]}, "run_times": {"this_property": ["Our DFT code, r²SCAN single point with density of states (4 atoms, 10×10×10 k-mesh, 19×19×19 k-mesh for the density of states, spin-polarised): 20 s on 16 vCPUs (AMD EPYC)."]}}